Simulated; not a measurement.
{"formula": "C13H18N2O7", "space_group": "P1", "property": "effective masses", "method": {"name": "r²SCAN+rVV10 without spin–orbit coupling or phonons, as the bare bands' conductivity masses, averaged over each edge's carriers at 300 K", "program": "The DFT code and BoltzTraP2 26.3.1"}, "notes": ["A carrier's mass is the harmonic mean over directions.", "The distance to the next band is the least at one k-point, among the states within 0.1 eV of the edge.", "A density-of-states mass gives the effective density of states at 300 K, and can lie under the conductivity mass where a band isn't parabolic.", "Values are capped at 50 mₑ. A heavier mass is only rough, and the interpolation's noise can make it far too light.", "Coordinates of k are in the reciprocal axes of the conventional cell.", "The remaining notes are on the crystal's structure and ground state.", "In a crystal of molecules, the gap in r²SCAN+rVV10 was typically 35 to 45% narrower than by G₀W₀ in our tests."], "values": {"electron_mass_mₑ": "over 50", "electron_masses_by_direction_mₑ": {"at 2° from a": 22, "at 22° from [011]": "over 50", "along [01−1]": "over 50"}, "electron_density_of_states_mass_mₑ": 22, "effective_density_of_conduction_states_at_300_K_per_cm3": 2.6e+21, "conduction_bottom_at": "zone-boundary point k = (0, 0.5, 0)", "distance_to_the_next_conduction_band_eV": 0.95, "hole_mass_mₑ": 13, "hole_masses_by_direction_mₑ": {"at 18° from [10−1]": 6.7, "at 8° from [101]": 12, "normal to the ac plane": "over 50"}, "hole_density_of_states_mass_mₑ": 12, "effective_density_of_valence_states_at_300_K_per_cm3": 1e+21, "valence_top_at": "zone-boundary point k = (0.5, 0.5, 0)", "distance_to_the_next_valence_band_eV": 0.09}, "structure": {"cell": {"a": 5.86, "b": 6.628, "c": 9.356, "alpha": 77.68, "beta": 81.61, "gamma": 76.28}, "sites": [["C", "1a", 0, 0, 0], ["C", "1a", 0.0121, 0.7643, 0.0312], ["C", "1a", 0.0458, 0.1628, 0.1973], ["C", "1a", 0.1851, 0.0666, 0.0701], ["C", "1a", 0.2592, 0.2488, 0.5036], ["C", "1a", 0.3569, 0.8487, 0.5524], ["C", "1a", 0.4007, 0.054, 0.4651], ["C", "1a", 0.4441, 0.1683, 0.8635], ["C", "1a", 0.4951, 0.4427, 0.3048], ["C", "1a", 0.5394, 0.3495, 0.7715], ["C", "1a", 0.5677, 0.0645, 0.3492], ["C", "1a", 0.8007, 0.2462, 0.1458], ["C", "1a", 0.9702, 0.7878, 0.6463], ["H", "1a", 0.018, 0.057, 0.8809], ["H", "1a", 0.0396, 0.039, 0.2947], ["H", "1a", 0.0413, 0.6616, 0.7348], ["H", "1a", 0.1177, 0.2882, 0.2205], ["H", "1a", 0.1814, 0.6866, 0.9803], ["H", "1a", 0.2294, 0.5738, 0.4445], ["H", "1a", 0.3306, 0.9352, 0.1023], ["H", "1a", 0.35, 0.849, 0.6698], ["H", "1a", 0.4085, 0.4375, 0.6965], ["H", "1a", 0.5017, 0.7212, 0.5232], ["H", "1a", 0.5631, 0.4566, 0.8393], ["H", "1a", 0.6762, 0.9249, 0.3122], ["H", "1a", 0.7047, 0.2938, 0.7081], ["H", "1a", 0.7774, 0.4074, 0.0828], ["H", "1a", 0.8219, 0.746, 0.6105], ["H", "1a", 0.8364, 0.6537, 0.2107], ["H", "1a", 0.8692, 0.7348, 0.9803], ["H", "1a", 0.9112, 0.9373, 0.6851], ["O", "1a", 0.0982, 0.2632, 0.6034], ["O", "1a", 0.1412, 0.8067, 0.5213], ["O", "1a", 0.2797, 0.2328, 0.9699], ["O", "1a", 0.4992, 0.9868, 0.8448], ["O", "1a", 0.5455, 0.6123, 0.2428], ["O", "1a", 0.7719, 0.1042, 0.0605], ["O", "1a", 0.9944, 0.6821, 0.1846], ["N", "1a", 0.321, 0.4306, 0.4181], ["N", "1a", 0.6115, 0.2511, 0.2674]], "relaxed_in": "r²SCAN+rVV10", "starting_structure": "a measured one from the Crystallography Open Database"}, "ground_state": {"method": "r²SCAN+rVV10", "program": "dft", "energy_above_hull_meV_per_atom": 207, "magnetic_order": "none"}, "notes_on_the_results": {"notes": ["Electrons, whose edge lies at the zone-boundary point k = (0, 0.5, 0): 22.1 mₑ at 2° from a, 270 at 22° from [011] and 400 along [01−1], with a harmonic mean of 58. Their density-of-states mass, with all bands and valleys, is 22.1 mₑ. At the edge's own wavevector, the next band lies 1.09 eV higher. Among the states within 0.1 eV of the edge, that vertical distance falls to about 0.95 eV.", "Holes, whose edge lies at the zone-boundary point k = (0.5, 0.5, 0): 6.71 mₑ at 18° from [10−1], 11.8 at 8° from [101] and 180 normal to the ac plane, with a harmonic mean of 12.5. Their density-of-states mass, with all bands and valleys, is 11.7 mₑ. At the edge's own wavevector, the next band lies 0.25 eV lower. Among the states within 0.1 eV of the edge, that vertical distance falls to about 0.09 eV."], "on_the_method": {"known_error": "We have no test on crystals of molecules or on bands as narrow as its electrons' and holes', whose masses depend strongly on the functional, and whose real carriers often hop as small polarons."}}, "run_times": {"this_property": ["r²SCAN+rVV10 single point with band energies, 5 runs (40 atoms, 32 k-points): from 6 s (bands at 2 k-points) to 36 s (bands at 320 k-points) on 16 vCPUs (AMD EPYC), summing to 2.2 min.", "BoltzTraP2, band interpolation and Boltzmann transport (40 atoms, 5 bands, 345 irreducible k-points): 5 s on 4 vCPUs (Intel Xeon).", "Together these used 35 vCPU-minutes."]}}